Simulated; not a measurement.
{"formula": "Fe4Rh", "space_group": "I4/m", "property": "relaxed structure and formation energy", "method": {"name": "r²SCAN", "program": "our DFT code", "known_error": "On magnetic metals in our tests, it missed measured formation enthalpies by 0.08 eV per atom and volumes by 2% on average. Its competing phases and elements may have used any of our builds. Put on one zero, their energies agreed within 0.13 meV per atom in nine of ten, but about one magnetic run in fifty ended in another state."}, "notes": ["A learned potential took the relaxation's first steps, and DFT finished it. No distortion of lower symmetry was looked for, except any that an order of spins or orbitals brings, so the crystal may be unstable against one.", "The hull is built from a list of measured and predicted phases of these elements, in the same method. Most of those were relaxed by a learned potential and then loosely by DFT, which in a few left the potential's cell as it was.", "In our tests the cohesive energies of 22 transition metals missed by 0.4 eV per atom on average, and a compound carries its elements' errors in proportion.", "The states at the Fermi level are averaged over about 0.1 eV.", "The formation energy is relative to ferromagnetic bcc Fe and fcc Rh.", "Our list of phases has no other structure of this formula, so none was compared.", "r²SCAN puts the magnetic metals Cr, Fe and Co too low in energy beside many of their compounds, so one that has been made can seem unstable, most of all where that element is among its competing phases. In our tests, the formation energies of CoSb, Co₂P, Zr₂Co, HfCo₂, FeGe, FeSi and Cr₃Si lay about 0.1 to 0.2 eV per atom above measured ones, but those of Pt's alloys with Cr or Fe (CrPt₃, FePt, FePt₃ and Fe₃Pt) lay about as far below.", "The calculation leaves out spin–orbit coupling, which is strong on Rh, and can change or remove the moments, and with them the order and any gap.", "r²SCAN can give a metal moments that are too large, or that the real one lacks, and can choose the wrong order."], "values": {"formation_energy_eV_per_atom": -0.125, "energy_above_hull_meV_per_atom": 7, "cohesive_energy_eV_per_atom": 4.95, "band_gap_eV": 0.0, "states_at_fermi_level_per_eV_per_atom": 0.44, "unenhanced_sommerfeld_coefficient_mJ_per_K2_per_mol_of_atoms": 1.04, "density_g_per_cm3": 8.75, "volume_Å3_per_atom": 12.38, "magnetic_order": "ferromagnetic", "kind_of_order_is_decided_in_this_method": true, "net_moment_μB_per_formula_unit": 12.17, "dimensions_of_bonding": 3, "is_polar": false, "nearest_neighbours_Å": {"Fe–Fe": 2.5, "Fe–Rh": 2.55}, "neighbours": {"Fe": "11 Fe (6 at 2.50 to 2.53 and 5 at 2.87 to 2.96 Å) and 3 Rh (2 at 2.55 and 1 at 2.89 Å)", "Rh": "12 Fe (8 at 2.55 and 4 at 2.89 Å) and 2 Rh at 2.91 Å"}, "lowest_mixture_of_other_formulas": [{"formula": "Fe3Rh", "space_group": "P4/mmm", "share_of_atoms": 0.8, "formation_energy_eV_per_atom": -0.165, "structure_is_from": "Alexandria"}, {"formula": "Fe", "share_of_atoms": 0.2}], "energy_above_that_mixture_meV_per_atom": 7}, "measured": ["Measured on Fe0.8Rh0.2 (alloy): saturation moment per atom 2.42 μB."], "structure": {"cell": {"a": 6.52, "c": 2.912}, "sites": [["Fe", "8h", 0.1953, 0.3984, 0], ["Rh", "2a", 0, 0, 0]], "relaxed_in": "r²SCAN", "before_relaxation": {"source": "a calculated one from the Alexandria database", "space_group": "I4/m", "cell": {"a": 6.548, "c": 2.907}, "sites": [["Fe", "8h", 0.1928, 0.3964, 0], ["Rh", "2a", 0, 0, 0]]}}, "repeats": [{"of": "relaxation and ground state", "report": ["VASP relaxed Fe₄Rh again in r²SCAN, from our DFT code's structure but with its own starting spins, with VASP's own PAW files and energies of the elements. Our DFT code's values are in brackets.", "It has space group I4/m, with a = 6.523 Å (6.520 Å), c = 2.910 Å (2.912 Å), and no atom shifted by more than 0.002 Å within the cell.", "Formation energy: −0.124 eV per atom (−0.125).", "Volume: 12.38 Å³ per atom (12.38).", "Gap: 0.00 eV (0.00).", "Net moment: 12.17 μB per formula unit (12.17).", "Largest site moment: 2.96 μB (2.96).", "Magnetism: ferromagnetic, with a net moment of 12.17 μB per formula unit (μ₀M = 2.292 T). The moments within atomic spheres, whose radii are about 0.4 of each atom's shortest bond and so grow with it, are Fe 2.96, Rh 0.95 μB.", "This is the lowest state found from 11 collinear starts (one more did not converge). On the structure relaxed from parallel spins, rougher runs with fewer k-points give the states these energies in meV per Fe, by the share of Fe–Fe pairs that are opposed: parallel, 0; none at 2.50 Å, half at 2.53 Å and half at 2.96 Å, +158; none at 2.50 Å, all at 2.53 Å and all at 2.96 Å, +248; half at 2.50 Å, none at 2.53 Å and half at 2.96 Å, +278; all at 2.50 Å, none at 2.53 Å and all at 2.96 Å, +426. With each relaxed and with the full k-points, the best other state lies 150 meV per Fe higher. The list leaves out further states, from +341 up."], "run_times": {"this_calculation": ["The learned potential PET-OMat, finite-difference Hessian to precondition DFT's relaxation, 4 runs: from 8 s (5 atoms) to 11 s (10 atoms) on 4 vCPUs, summing to 40 s."]}}], "notes_on_the_results": {"notes": ["The relaxed crystal is itself among the listed phases, one from Alexandria."]}, "run_times": {"relaxation_and_ground_state": ["The learned potential PET-OMat, first guess at the structure, which DFT may not use (5 atoms): 6 s on 4 vCPUs (Intel Xeon).", "Our DFT code, r²SCAN single point, 10 runs: from 6 s (5 atoms, 160 k-points, spin-polarised) to 24 s (5 atoms, 1,536 k-points, spin-polarised) on 4 vCPUs (AMD EPYC), summing to 2.2 min.", "Our DFT code, r²SCAN single point, 6 runs (spin-polarised): from 8 s (10 atoms, 324 k-points, light settings) to 42 s (20 atoms, 384 k-points, light settings) on 16 vCPUs (AMD EPYC), summing to 1.9 min.", "Our DFT code, r²SCAN relaxation, 3 runs (spin-polarised): from 9 s (5 atoms, 648 k-points, 6 steps) to 45 s (10 atoms, 336 k-points, 8 steps) on 16 vCPUs (AMD EPYC), summing to 80 s.", "Our DFT code, r²SCAN single point with band energies (5 atoms, 1,536 k-points, bands at 550 k-points, spin-polarised): 17 s on 16 vCPUs (AMD EPYC).", "Together these used 66 vCPU-minutes."]}}